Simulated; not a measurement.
{"formula": "Cr2IrAl2B2", "space_group": "Cmmm", "property": "magnetic moments under pressure", "method": {"name": "r²SCAN, from cells of slightly less and more volume with the shape and atoms relaxed, at 0 K", "program": "dft", "known_error": "In our tests of r²SCAN on three strongly magnetic metals, the net moment's fall with pressure was within 12% of the measured one in two of them, but three times too small in YFe₂, and in 29 crystals whose d ln m/d ln V was 1 or more, another meta-GGA found no magnetic order in half, and typically differed by a factor of two in the rest."}, "notes": ["The values leave out spin–orbit coupling.", "The remaining notes are on the crystal's structure and ground state.", "r²SCAN puts the magnetic metals Cr, Fe and Co too low in energy beside many of their compounds, so one that has been made can seem unstable, most of all where that element is among its competing phases."], "caution": "The crystal's structure or ground state is in some doubt; see the notes after the results.", "values": {"log_moment_slope_with_log_volume": 3.27, "hydrostatic_bulk_modulus_GPa": 242}, "structure": {"cell": {"a": 2.935, "b": 16.908, "c": 2.955}, "sites": [["Cr", "4i", 0, 0.1841, 0], ["Ir", "2a", 0, 0, 0], ["Al", "4j", 0, 0.4113, 0.5], ["B", "4j", 0, 0.2789, 0.5]], "relaxed_in": "r²SCAN", "starting_structure": "a calculated one, made by putting other elements into a structure from the Materials Project or the Crystallography Open Database and relaxing it with the learned potential PET-OMat"}, "ground_state": {"method": "r²SCAN", "program": "dft", "energy_above_hull_meV_per_atom": 24, "magnetic_order": "ferromagnetic", "kind_of_order_is_decided_in_this_method": false}, "notes_on_the_results": {"notes": ["With 2% less and more volume (steps of 0.02 in ln V), and the shape and atoms relaxed, in the same magnetic order, the pressure changes by +5.05 and −4.64 GPa, which is a bulk modulus of 242 GPa. Each 1% of volume changes a by 0.31%, b by 0.34% and c by 0.35%.", "The integral of the spin density's size, which is 0.16 μB per atom, changes by −7.04% when squeezed and by +6.04% when stretched, so d ln m/d ln V is 3.27. The net moment changes by −0.052 and +0.043 μB per formula unit.", "The remaining notes are on the crystal's structure and ground state.", "The magnetic order is undecided, since the lowest states are too close to rank with confidence. DFT often gives a metal weak moments that the real one lacks, so this one's may not be real."]}, "run_times": {"this_property": ["r²SCAN relaxation in a fixed cell, 6 runs (7 atoms, 1,512 k-points, spin-polarised): from 19 s (3 steps) to 34 s (4 steps) on 16 vCPUs (AMD EPYC), summing to 2.4 min."]}}